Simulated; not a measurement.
{"formula": "Sm", "space_group": "Fm-3m", "property": "optical response and colour of a metal", "method": {"name": "r²SCAN", "program": "our DFT code", "known_error": "In our tests on 21 metals, its reflectance near 633 nm missed the measured one by 4 percentage points in the median, but by 19 to 28 in copper, TiN and AuAl₂, and in an earlier test by 38 in VN."}, "notes": ["The spectrum is that of independent particles, without local fields or spin–orbit coupling. The free electrons' damping isn't calculated, but taken as 0.1 eV. The transitions between bands are smeared by 0.1 eV, and their lifetimes, which would smooth peaks and dips, are left out.", "A reflectance is a flat surface's at normal incidence, and the colour is that of its mirror reflection in daylight. They and ε are means over polarisations. The film is free-standing and has that mean ε, and the sunlight is AM1.5G. The sphere is far smaller than the wavelength, and a value for a range is a mean over photon energy.", "The 4f electrons of Sm are held in the core, so every transition from or to them is missing.", "The lowest plasmon is taken as the first energy at which ε₁ rises through zero with an ε₂ under 2, or under 5 if that zero is sharp. The strongest peak of energy loss can lie far higher.", "The remaining notes are on the crystal's structure and ground state.", "Sm is calculated as trivalent, with its 4f electrons held in the core, so their moment and levels are left out. Its PAW file is pslibrary's, regenerated with an added f projector that was set by agreement with VASP."], "structure": {"cell": {"a": 5.133}, "sites": [["Sm", "4a", 0, 0, 0]], "relaxed_in": "r²SCAN", "starting_structure": "a calculated one from the Open Quantum Materials Database"}, "values": {"lowest_plasmon_eV": 6.8, "interband_onset_eV": null, "reflectance_percent": {"450 nm": 56, "550 nm": 59, "633 nm": 62, "650 nm": 63}, "permittivity_at_633_nm": {"ε1": -7.9, "ε2": 18}, "interband_ε2": {"0.5 eV": 32, "0.75 eV": 35, "1 eV": 37, "1.25 eV": 39, "1.5 eV": 27, "2 eV": 17, "3 eV": 12, "5 eV": 2.2}, "plasmonic_quality_−ε1/ε2_at_633_nm": 0.45, "colour_CIELAB": {"L*": 81, "a*": 1, "b*": 2, "C*": 3}, "sunlight_absorbed_by_an_opaque_piece_percent": 36, "daylight_through_a_10_nm_film_percent": 26, "absorption_of_a_small_sphere_in_water_um2_per_um3": {"400 to 700 nm": 18, "700 to 1350 nm": 4.5}, "mean_interband_ε2_from_800_to_2500_nm": 35}, "ground_state": {"method": "r²SCAN", "program": "our DFT code", "energy_above_hull_meV_per_atom": 15, "magnetic_order_without_4f_moments": "none"}, "notes_on_the_results": {"notes": ["With the transitions between bands, the lowest plasmon lies at 6.80 eV, where the mean ε₁ rises through zero and ε₂, with the free electrons' part, is 1.1.", "Up to 8 eV, the mean ε₂ of the transitions between bands has local peaks of 39 at 1.2 eV and 3.0 at 5.8 eV. It is already over 1 at 0.3 eV, the lowest energy that is looked at, so no onset is given. A clear window, in which it stays under 1 just above the plasmon, is looked for only where the plasmon lies under 5 eV.", "The absorption of a small sphere of it in water has no strong, clear peak between 0.5 and 5 eV, but rises to 243 μm² per μm³ by 5 eV. The sphere's plasmon needs ε₁ near −3.5 and a small ε₂.", "The remaining notes are on the crystal's structure and ground state.", "The crystal lies 15 meV per atom above another structure of this formula, a measured one (COD 1540173) in space group P6_3/mmc."]}, "run_times": {"this_property": ["Our DFT code, r²SCAN single point with independent-particle optics (1 atom, 12×12×12 k-mesh, 15 empty bands): 6 s on 4 vCPUs (AMD EPYC)."]}}